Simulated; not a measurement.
{"step": "Hf(NH)F4* + H* → Hf(NH)F3* + HF*", "face": "HfN(100)", "about": "Part of a network of reactions for the thermal atomic layer deposition of HfN on itself. The slab was cut from the crystal at rev-vdW-DF2's lattice (a = 4.529 Å), and is 6.9 Å thick, with its lowest 50% of atoms held and Hf and N outermost. In rev-vdW-DF2 it had the lowest surface energy of 6 endings with the film's own formula, of 6 low-index faces that aren't polar, each in its smallest cell. In rev-vdW-DF2's tests of this slab with Cl, CO and an adatom, a finer k-mesh than the energies' moved an energy of adsorption by up to 0.02 eV (1.1%), a wider cell (where the site was the same) by 0.01 eV (0.6%), and more held layers by 0.07 eV (3.0%), where the percentages are of those energies' mean size. Its low work function can bring the program's warning of density in the vacuum, but 7.5 Å more vacuum moved the energies of NH₃, NH₂ and Br by at most 0.001 eV (0.1% of their binding). Vibrations are taken on a rigid slab, so by the reduced mass the stretch of a bond to one of its N, other than H's, can be a quarter or more too low.", "method": "Plane-wave PAW DFT in our DFT code. rev-vdW-DF2 made the structures and vibrations, from starts that learned potentials proposed, and r²SCAN+rVV10, optB88-vdW and RPBE are single points on those structures. optB88-vdW is close kin to rev-vdW-DF2, so their agreement shows little, and RPBE has no dispersion, so it binds large fragments too weakly. A star marks what is adsorbed. Each fragment is alone in its cell on a clean face, where a film that grows is crowded and rough. Energies are electronic, with no zero-point energy unless they say so. The slab is Hf40N40, with its lowest 40 atoms held, in a cell of 1.03 nm² by 25 Å, with a dipole correction. Its k-mesh is 2×2 shifted for structures and 3×3 for energies, which are extrapolated from a Gaussian smearing of 0.2 eV. Each energy had a search for lower electronic states. rev-vdW-DF2's also tested for a magnet, and the other methods have spin only where it found one. Wavenumbers are with the slab held still, so by the reduced mass the stretch of a bond to one of its atoms is too low, by up to about half where that atom is much the lighter. Reactants and products are each at their lowest found, and apart, from runs that aren't among those timed here. Atoms count as bonded within 1.22 times the sum of their covalent radii plus 0.1 Å, and hollows of different stacking aren't told apart.", "search": "The learned potential PET-MAD began 18 scans and 40 guesses with the bonds half made, and refined the lowest, which it also tried at 24 other places. Another learned potential climbed from 32 copies of the lowest tops. DFT tried 1 of the lowest paths, and a lower one may exist. Moves between sites and conformers are taken to be faster than the step. One calculator jumped between all these structures, which is the likely cause of any warning on its trajectory's energy.", "known_errors": ["Against 15 barriers of small molecules on Ru, Rh, Ir and NiAl, derived from measurements (three are those of functionals that match molecular beams, one of them RPBE), the mean absolute error was 0.41 eV (46% of the mean size) in rev-vdW-DF2, 0.50 (55%) in r²SCAN+rVV10, 0.35 (39%) in optB88-vdW and 0.16 (18%) in RPBE. On average rev-vdW-DF2 put the 7 from the gas 0.56 eV (77%) too low, the 5 splittings on the surface 0.29 eV (31%) too low and the 3 recombinations 0.28 eV (22%) too high. In rev-vdW-DF2, 29 differences between them of over 0.2 eV (0.87 on average) were 58% off, and 86% had the right sign. So rev-vdW-DF2 missed our pass mark (0.2 eV and 25%, with differences under 50% off and 85% right in sign). RPBE met it. Trends between faces are barely tested. No measured case had a halogen, a precursor or a large ligand, or was on Mo or a silicide.", "In all 26 whole reactions that were checked against tabulated enthalpies (of metal halides, carbonyls and RuO₄), all four methods put the way from the gaseous precursor to the film too far uphill, by a mean 1.6 to 1.9 eV a molecule (47% to 57% of the mean size). Their spread doesn't show this error, and how it's shared among the steps is unknown.", "A random 162 steps were searched again on PET-MAD alone, about three times as hard and from another seed. In rev-vdW-DF2 its top was over 0.1 eV lower (about 14% of a typical barrier) in 24, and that much higher in 11. Only 10 of the lower ones were converged saddles that lead to the products, and those were at most 0.5 eV lower.", "As a test of the program alone, VASP made r²SCAN+rVV10 single points on the same structures for 1099 steps of smaller fragments without spin. Its barriers differed from our DFT code's by a mean 0.004 eV (0.6% of their mean size), and by at most 0.03."], "outcome": "On the lowest proposed path DFT couldn't converge this step's saddle, so the barrier is only an estimate, which may be too high or too low. The top is no stationary point: DFT relaxed it with its reacting coordinates held where PET-MAD's path was highest, and with springs on any other bond within the adsorbate that was about to part. ", "in_rev-vdW-DF2": {"apart": {"Hf(NH)F4*": "Hf to 4 Hf and 1 N; F to 1 Hf (×3); N to 1 Hf", "H*": "H to 1 Hf", "Hf(NH)F3*": "Hf to 4 Hf and 1 N; F to 1 Hf (×3); N to 1 Hf"}, "at_the_top": {"bonds_to_the_slab_Å": {"Hf1–N(s)": [2.27], "Hf1–Hf(s)": [3.15, 3.36, 3.37, 3.56], "F4–Hf(s)": [2.18], "F5–Hf(s)": [2.18], "N6–Hf(s)": [2.12]}, "own_bonds_Å": {"Hf1–F3": 1.93, "Hf1–F4": 2.09, "Hf1–F5": 2.1, "Hf1–N6": 1.96, "N6–H7": 1.02, "F2–H8": 0.98}, "bader_charge_e": -1.01, "bader_charges_e": {"Hf1": 2.42, "F2": -0.78, "F3": -0.7, "F4": -0.77, "F5": -0.77, "N6": -1.43, "H7": 0.37, "H8": 0.66}, "work_function_eV": {"clean": 2.87, "with_it": 4.12}, "d_band_centre_of_the_bonded_atoms_when_clean_eV": 1.44, "largest_move_of_a_slab_atom_Å": 0.2, "wavenumbers_cm-1": "111i 58 68 79 96 114 132 140 168 178 239 328 345 395 404 412 483 597 638 673 680 788 2939 3443"}}, "notes": ["HF* has no energy, as it relaxed to F* + H*."], "doubts": ["Some of these results are doubtful; see the notes after them."], "notes_on_the_results": {"doubts": ["No minimum was found for HF on this face, so the barrier leaves out the products. With HF as a gas they lie 3.24 eV above the reactants in rev-vdW-DF2, and 0.31 eV above this top, so freeing it takes at least that much more."]}, "run_times": ["a search for a fragment's poses with the learned potential PET-MAD (87 atoms): 562 s on 16 vCPUs (AMD EPYC).", "a search for a step's saddles with the learned potential PET-MAD (88 atoms): 1,341 s on 16 vCPUs (AMD EPYC).", "rev-vdW-DF2 search for a saddle and its ends in our DFT code, with the learned potential PET-MAD choosing the steps, 2 runs (88 atoms): 1,031 to 1,171 s each on 16 vCPUs (AMD EPYC, Intel Xeon).", "rev-vdW-DF2 relaxation of a slab in our DFT code (80 atoms): 41 s on 16 vCPUs (AMD EPYC).", "rev-vdW-DF2 single point on a slab in our DFT code, with a search for lower electronic states, 3 runs (80 to 88 atoms): 50 to 785 s each on 16 vCPUs (AMD EPYC, Intel Xeon).", "r²SCAN+rVV10 single point on a slab in our DFT code, with a search for lower electronic states, 2 runs (80 to 88 atoms): 185 to 339 s each on 16 vCPUs (AMD EPYC).", "optB88-vdW single point on a slab in our DFT code, with a search for lower electronic states, 2 runs (80 to 88 atoms): 68 to 118 s each on 16 vCPUs (AMD EPYC).", "RPBE single point on a slab in our DFT code, with a search for lower electronic states, 2 runs (80 to 88 atoms): 60 to 135 s each on 16 vCPUs (AMD EPYC, Intel Xeon).", "searches for saddles and their ends with a learned potential, and not DFT (88 atoms): 24 s on one shared H100.", "rev-vdW-DF2 force constants of an adsorbate by finite differences in our DFT code, 2 runs (88 atoms): 598 to 1,514 s each on 16 vCPUs (AMD EPYC, Intel Xeon)."]}